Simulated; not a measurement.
{"subject": "A step of wet etching: the Ge–H bond of Ge(SiH₃)₃–H, attacked in water by HO₂⁻, as an oxidant, with 3 further water molecules", "context": "The cluster is a free molecule that stands for one site of SiGe, with no lattice to hold it. The etchant is met in the SC-1 clean. Clusters and etchants are crossed systematically, so this needn't be a workable etch, and one step's rate isn't a film's etch rate.", "cluster_smiles": "[SiH3][Ge:1]([SiH3])([SiH3])[H:2]", "etchant_smiles": "[O-:3][OH:4]", "numbered_atoms": "1 is the centre, 2 leaves it, and 3 or an atom like it attacks, and parts from 4. Protons on N, O, S and halogens are free to move, so the names are of the starting forms.", "total_charge": -1, "method": {"search": "A learned potential (OrbMol-v2), with a correction for the solvent that we fitted to DFT, searched at random for the complexes, intermediates and saddles, with protons passing directly or by way of the other molecules. It kept only paths on which the named etchant breaks the named bond, though a water may bind the centre too, and which leave the cluster's other bonds whole. So an attack by another of the molecules, on another bond or on a capping group may be faster. Most of that search ran on a quicker network that we taught to copy the potential, which then refined the lowest. All structures are closed shells, so no path by way of radicals, or of the solid's own electrons and holes, was searched.", "structures_and_vibrations": "B3LYP-D4 in PySCF, in a C-PCM continuum of water with SMD's radii (but at least 2 Å for metals), then converged the lowest candidates, followed each saddle downhill to both its ends by relaxations in short steps, and gave the vibrations, by differences of its forces. Its basis is def2-SVP on H to F, and def2-TZVP on heavier atoms without the main groups' f functions, with diffuse functions on N, chalcogens and halogens. Every structure, vibration and energy here is from DFT or beyond. ", "energies": "Final energies are single points by PySCF, in the def2-TZVPD basis with density fitting, in SMD's continuum of water at 25 °C, with SMD18's radii for Br and I and at least 2 Å for each metal. Elements past Kr have def2's scalar-relativistic core potentials, and there is no other relativity, no spin–orbit coupling and no counterpoise correction. The second continuum is C-PCM, with 1.2 times the van der Waals radii (1.32 Å for H, and at least 2.4 Å for metals) and no surface tensions. The values in a vacuum are on the same structures. There most ions with two or more negative charges don't bind their last electrons, which only the basis holds in. CCSD(T) is a composite estimate of its basis limit in a vacuum, with ωB97M-V's solvation energy added: Hartree–Fock in quadruple zeta, MP2's correlation extrapolated from triple and quadruple zeta (both by PySCF), and Psi4's DLPNO-CCSD(T) less its local MP2 in triple zeta, with its normal cut-offs, but for a tight one on pairs and looser ones on triples. The bases are jun-cc-pV(n+d)Z for H, B to F and Al to Cl, cc-pwCVnZ for the d block, and aug-cc-pwCVnZ less its highest diffuse shell for the heavier p block, with core potentials from Cu on. The d block's outer cores and the heavier p block's d shells are correlated, and other cores are frozen. On 14 small reactions of ours, the local approximation was 0.014 eV (0.6% of their mean size) from canonical CCSD(T) on average, and at most 0.04 eV (3%), and bound every complex a little too weakly.", "charges_and_bond_orders": "Charges, Wiberg's bond orders (both in intrinsic atomic orbitals) and frontier levels are ωB97M-V's in SMD. Atoms are numbered by their lines in that point's own structure, and angles are in degrees.", "free_energies": "A free energy adds to each method's energy the zero-point and thermal terms of a rigid rotor and harmonic oscillator, with Grimme's free-rotor entropy for soft modes, at 1 mol/L. Each state is the lowest arrangement that was found for it, with no symmetry number or entropy of conformers, so values are for one bond. Changes of conformer and of hydrogen bonds, the moves of protons away from an intermediate's centre or within the reactants' and products' complexes, and a metal's uptake of water are all taken to be fast.", "barriers_and_rates": "The barrier is the largest rise in free energy along the path, from the separate reactants, their complex, or any intermediate that is reached before that rise's top. B3LYP-D4, with estimated thermal terms, judges which minima off the path are so reached. But where such a minimum seemed deep enough to raise the barrier, and its way in lay within about 30 kJ/mol of that top, ωB97M-V at 25 °C settles it for all methods. Every method's barrier is along the path that is lowest by ωB97M-V, which needn't be its own lowest. Rates are Eyring's, with no tunnelling or recrossing. The continuum is that of pure water at 25 °C at every temperature, which is a rough stand-in for a hot or concentrated bath, and its own entropy is counted in the energy. Bringing molecules together costs a gas's entropy here, so a barrier from the separate reactants probably grows too fast with temperature, by roughly 15 kJ/mol in 100 K, and these rates give no reliable activation energy."}, "known_errors": "These calculations missed their check against measurements, in every method. On 31 measured rates of molecules in water, ωB97M-V's barriers are 13 kJ/mol (17%) off on average, which is over a hundredfold in rate. It orders 49 of 53 clearly different pairs of molecules' rates rightly, but its differences are about as far off as the measured ones are large. Against 19 etch rates of Si, Ge and their compounds, each taken as one site's barrier, it's 27 kJ/mol (30%) off, and orders only 16 of 21 clear pairs rightly, so it doesn't predict selectivities. Its 22 activation energies are 30 kJ/mol (51%) too low on average. No molecule tested an oxidation, fluoride's attack on Si, or any bond of Si or Ge but Si–O, and nothing tested HfO₂, ZrO₂, a low-k film or any III–V compound but AlN. For bonds of Ge, ωB97M-V rightly makes SiGe slower than Si in TMAH, but with a barrier 40 kJ/mol (46%) too high. That of Ge in H₂O₂ is 57 (83%) too high, which wrongly makes it slower than Si there, though it really etches far faster. In our oxidations by peroxides, ωB97M-V is on average 14 kJ/mol (about 12% of the barrier) above CCSD(T) at 100 highest saddles whose O–O is over 1.7 Å, by up to 49, but on average level with it at 292 shorter ones. So a barrier with a long O–O is probably too high, and its choice between two mechanisms with unlike O–O lengths is unreliable. The products' complex is the lowest oxidised form that was found, which may lie further steps beyond the last saddle. In our own tests, three new searches in place of the one, with an earlier and less thorough way of following them up, moved 102 barriers by 4 kJ/mol (6%) on average, 13 of them by over 10, and by at most 26. Converging and vibrating the structures again in a triple-zeta basis on every atom moved 21 smaller cases' barriers by 1.2 kJ/mol (1.4%) on average, and by at most 4. The forces leave out the grid's response. Adding it, on a finer grid, moved 34 structures' free energies by 0.3 kJ/mol on average (0.4% of a typical barrier), and by at most 3.", "separate_reactants": {"about": "The zero of every level is the cluster alone at 1 mol/L, and the etchant together with its waters at 1 mol/L, each in the continuum. The etchant's waters are arranged as in a further search, for forms with fewer hydrogen bonds, whose softer vibrations lower the free energy. ", "cluster": {"centre": "Ge2", "centre's_charge": -0.13, "centre's_neighbours": [{"atoms": "Ge2–H8", "group": "H, which leaves", "length_ang": 1.547, "bond_order": 0.97, "charge": -0.05}, {"atoms": "Ge2–Si1", "group": "SiH₃", "length_ang": 2.391, "bond_order": 0.99, "charge": 0.45, "angle_from_the_leaving_atom": 108}, {"atoms": "Ge2–Si3", "group": "SiH₃", "length_ang": 2.391, "bond_order": 0.99, "charge": 0.45, "angle_from_the_leaving_atom": 109}, {"atoms": "Ge2–Si4", "group": "SiH₃", "length_ang": 2.391, "bond_order": 0.99, "charge": 0.45, "angle_from_the_leaving_atom": 108}], "highest_filled_eV": -9.609, "lowest_empty_eV": 1.008}, "etchant_with_its_waters": {"molecules": "HO₂⁻ + 3 H₂O", "highest_filled_eV": -8.871, "imaginary_modes_counted_as_real_per_cm": ["54i"]}}, "mechanism": "oxidation in one step", "lowest_path_found": [{"point": "the reactants' complex", "molecules": "GeSi₃H₁₀ + HO₂⁻ + 3 H₂O", "free_energy_at_25_C_kJ_per_mol": {"ωB97M-V": 37.1, "PBE0-D3(BJ)": 41.8, "r²SCAN-D4": 36.8, "LC-ωPBE-D3(BJ)": 42.7, "ωB97M-V in C-PCM": 37.3}, "energy_without_thermal_terms_by_ωB97M-V_kJ_per_mol": -32.3, "centre": "Ge2", "centre's_charge": -0.11, "centre's_neighbours": [{"atoms": "Ge2–H5", "group": "H, which leaves", "length_ang": 1.555, "bond_order": 0.95, "charge": -0.08}, {"atoms": "Ge2–Si1", "group": "SiH₃", "length_ang": 2.383, "bond_order": 0.99, "charge": 0.46, "angle_from_the_leaving_atom": 109}, {"atoms": "Ge2–Si3", "group": "SiH₃", "length_ang": 2.392, "bond_order": 0.99, "charge": 0.44, "angle_from_the_leaving_atom": 107}, {"atoms": "Ge2–Si4", "group": "SiH₃", "length_ang": 2.385, "bond_order": 0.99, "charge": 0.46, "angle_from_the_leaving_atom": 109}]}, {"point": "saddle 1", "what": "Between the two ends of its descents, Ge2–O6 forms, H5–O6 forms, Ge2–H5 breaks and O6–O7 breaks.", "unstable_mode_per_cm": "746i", "that_mode_mostly_changes": ["H5–O6", "Ge2–H5", "O6–O7"], "free_energy_at_25_C_kJ_per_mol": {"ωB97M-V": 139.8, "PBE0-D3(BJ)": 114.1, "r²SCAN-D4": 77.7, "LC-ωPBE-D3(BJ)": 166.0, "ωB97M-V in C-PCM": 145.0}, "energy_without_thermal_terms_by_ωB97M-V_kJ_per_mol": 84.0, "centre": "Ge2", "centre's_charge": -0.13, "centre's_neighbours": [{"atoms": "Ge2–H5", "group": "H, which leaves", "length_ang": 1.676, "bond_order": 0.6, "charge": 0.11}, {"atoms": "Ge2–Si1", "group": "SiH₃", "length_ang": 2.388, "bond_order": 0.99, "charge": 0.44, "angle_from_the_leaving_atom": 111}, {"atoms": "Ge2–Si3", "group": "SiH₃", "length_ang": 2.394, "bond_order": 0.98, "charge": 0.45, "angle_from_the_leaving_atom": 105}, {"atoms": "Ge2–Si4", "group": "SiH₃", "length_ang": 2.391, "bond_order": 0.99, "charge": 0.45, "angle_from_the_leaving_atom": 107}, {"atoms": "Ge2–O6", "group": "O(O)", "length_ang": 2.844, "bond_order": 0.18, "charge": -0.62, "hydrogen_bonds_accepted": 2, "angle_from_the_leaving_atom": 13}], "other_changing_bonds": [{"atoms": "H5–O6", "length_ang": 1.264, "bond_order": 0.34}, {"atoms": "O6–O7", "length_ang": 1.782, "bond_order": 0.63}]}, {"point": "the products' complex", "molecules": "GeSi₃H₉O⁻ + 4 H₂O", "free_energy_at_25_C_kJ_per_mol": {"ωB97M-V": -312.0, "PBE0-D3(BJ)": -315.9, "r²SCAN-D4": -318.4, "LC-ωPBE-D3(BJ)": -313.3, "ωB97M-V in C-PCM": -310.9}, "energy_without_thermal_terms_by_ωB97M-V_kJ_per_mol": -381.7, "centre": "Ge2", "centre's_charge": 0.34, "centre's_neighbours": [{"atoms": "Ge2–H5", "group": "H(O), which leaves", "length_ang": 3.579, "bond_order": 0, "charge": 0.4}, {"atoms": "Ge2–Si1", "group": "SiH₃", "length_ang": 2.404, "bond_order": 0.95, "charge": 0.4}, {"atoms": "Ge2–Si3", "group": "SiH₃", "length_ang": 2.405, "bond_order": 0.95, "charge": 0.39}, {"atoms": "Ge2–Si4", "group": "SiH₃", "length_ang": 2.406, "bond_order": 0.95, "charge": 0.39}, {"atoms": "Ge2–O6", "group": "O", "length_ang": 1.793, "bond_order": 0.85, "charge": -0.95, "hydrogen_bonds_accepted": 3}]}], "barrier": {"at_25_C_kJ_per_mol": {"ωB97M-V": 139.8, "PBE0-D3(BJ)": 114.1, "r²SCAN-D4": 77.7, "LC-ωPBE-D3(BJ)": 166.0, "ωB97M-V in C-PCM": 145.0}, "range_over_the_methods_kJ_per_mol": 88.3, "that_range_as_percent_of_ωB97M-V's_barrier": 63, "by_ωB97M-V_it_runs": "from the separate reactants to saddle 1", "its_parts_by_ωB97M-V_kJ_per_mol": {"energy_in_a_vacuum": 41.9, "the_continuum": 42.1, "zero_point_energy": -0.1, "thermal_enthalpy": -0.6, "minus_T_times_entropy": 56.6}, "the_same_rise_by_the_structures'_B3LYP-D4_kJ_per_mol": 110.8}, "rates": [{"celsius": 25, "barrier_by_ωB97M-V_kJ_per_mol": 139.8, "log10_of_the_rate_per_second_with_1_mol_per_L_of_etchant": {"ωB97M-V": -11.7, "PBE0-D3(BJ)": -7.2, "r²SCAN-D4": -0.8, "LC-ωPBE-D3(BJ)": -16.3, "ωB97M-V in C-PCM": -12.6}, "log10_of_the_dilute_rate_constant_from_the_separate_reactants_by_ωB97M-V_L_per_mol_s": -11.7}, {"celsius": 80, "barrier_by_ωB97M-V_kJ_per_mol": 150.0, "log10_of_the_rate_per_second_with_1_mol_per_L_of_etchant": {"ωB97M-V": -9.3, "PBE0-D3(BJ)": -5.5, "r²SCAN-D4": -0.1, "LC-ωPBE-D3(BJ)": -13.2, "ωB97M-V in C-PCM": -10.1}}], "net_reaction": {"about": "That bond's reaction with the neutral reagent, between separate molecules in the continuum with no explicit water, each at 1 mol/L but for water, which is pure. The path's own products may differ from these, as by taking up water. Against eight measured equilibria, ωB97M-V's net reactions are 28 kJ/mol (109%) too favourable for the four in which HF replaces a borate's OH, and 6 (47%) off on average for the rest.", "smiles": "OO + [SiH3][GeH]([SiH3])[SiH3] >> O + [OH][Ge]([SiH3])([SiH3])[SiH3]", "free_energy_at_25_C_kJ_per_mol": {"ωB97M-V": -340.3, "PBE0-D3(BJ)": -335.9, "r²SCAN-D4": -337.1, "LC-ωPBE-D3(BJ)": -340.2, "CCSD(T)": -348.8, "ωB97M-V in C-PCM": -334.3}, "energy_without_thermal_terms_by_ωB97M-V_kJ_per_mol": -356.9}, "starts_in_the_search": 7824, "series": ["Ge–H, with H or SiH₃ on the centre, in which what changes is the number of SiH₃ groups on the centre", "Ge–H, with OH or SiH₃ on the centre, in which what changes is the number of SiH₃ groups on the centre", "Ge–H, with F or SiH₃ on the centre, in which what changes is the number of SiH₃ groups on the centre", "Ge–H, with SiH₃ or GeH₃ on the centre, in which what changes is the number of GeH₃ groups on the centre", "M–H with three M′H₃ groups, in which what changes is the elements M and M′", "Ge(SiH₃)₃–H with each etchant"], "structures_ang": {"the separate cluster": ["Si 1.517 1.681 0.146", "Ge -0.335 0.299 -0.470", "Si 0.434 -1.801 -1.315", "Si -1.781 -0.033 1.405", "H 1.044 3.000 0.644", "H 2.298 1.022 1.225", "H 2.415 1.908 -1.017", "H -1.134 1.016 -1.584", "H 1.203 -2.516 -0.263", "H -0.711 -2.656 -1.726", "H 1.320 -1.600 -2.492", "H -2.950 -0.870 1.029", "H -2.279 1.270 1.921", "H -1.041 -0.719 2.496"], "the reactants' complex": ["Si -2.241 -0.480 1.523", "Ge -1.523 -1.481 -0.518", "Si -1.041 0.197 -2.152", "Si 0.391 -2.848 -0.124", "H -2.665 -2.367 -1.091", "O 0.656 0.189 0.899", "O 1.323 -0.134 2.161", "O 0.167 2.708 1.132", "O 1.939 3.154 -0.994", "O 2.611 0.449 -0.769", "H -1.382 -0.890 2.664", "H -2.276 1.001 1.436", "H -3.625 -0.925 1.861", "H 0.183 -0.146 -2.925", "H -2.167 0.325 -3.117", "H -0.833 1.521 -1.515", "H 1.579 -2.348 -0.861", "H 0.143 -4.244 -0.585", "H 0.715 -2.918 1.324", "H 0.703 -0.761 2.570", "H 0.318 1.696 1.057", "H -0.777 2.832 0.958", "H 1.268 3.125 -0.274", "H 2.241 2.218 -1.041", "H 2.453 -0.164 -1.501", "H 1.839 0.292 -0.117"], "saddle 1": ["Si -2.055 0.663 -1.277", "Ge 0.331 0.625 -1.360", "Si 1.210 2.685 -2.207", "Si 1.125 -1.242 -2.627", "H 0.986 0.484 0.176", "O 1.029 -0.083 1.305", "O 1.518 -0.550 2.953", "O -0.358 -2.372 0.918", "O -1.265 0.950 2.341", "O -0.818 -1.730 3.678", "H -2.600 0.666 -2.661", "H -2.550 1.874 -0.575", "H -2.563 -0.547 -0.579", "H 2.696 2.647 -2.225", "H 0.727 2.924 -3.593", "H 0.774 3.821 -1.353", "H 0.953 -0.988 -4.083", "H 2.570 -1.466 -2.358", "H 0.377 -2.475 -2.274", "H 1.645 0.351 3.288", "H -1.092 -2.150 0.327", "H 0.161 -1.521 1.008", "H -1.484 0.203 2.926", "H -0.426 0.634 1.908", "H -0.941 -2.140 2.799", "H 0.051 -1.265 3.546"], "the products' complex": ["Si -2.396 -0.131 -1.881", "Ge -0.253 0.304 -0.880", "Si 0.422 2.578 -1.277", "Si 1.407 -1.216 -1.730", "H 2.488 0.843 1.356", "O -0.393 0.080 0.894", "O 2.070 -2.389 2.057", "O -0.682 -2.422 1.509", "O -2.054 1.790 1.965", "O 1.925 0.418 2.020", "H -2.334 0.002 -3.363", "H -3.416 0.824 -1.372", "H -2.853 -1.510 -1.557", "H 0.515 2.881 -2.731", "H -0.559 3.519 -0.667", "H 1.751 2.840 -0.661", "H 1.044 -2.626 -1.425", "H 1.532 -1.079 -3.208", "H 2.737 -0.937 -1.126", "H 1.109 -2.523 1.893", "H -1.228 -2.463 2.308", "H -0.619 -1.429 1.277", "H -1.972 2.593 1.430", "H -1.408 1.134 1.540", "H 1.014 0.329 1.570", "H 2.153 -1.409 2.059"]}, "run_times": ["search by a learned potential (OrbMol-v2) plus a model of solvation (26 atoms): 626 s on 32 vCPUs (Intel Xeon).", "convergence of saddles, with the descents to their ends, by B3LYP-D4 in C-PCM water, in PySCF (26 atoms): 948 s on 8 vCPUs (AMD EPYC).", "relaxation of the lowest candidates by B3LYP-D4 in C-PCM water, in PySCF, 2 runs (26 atoms): 423 to 475 s each on 8 vCPUs (AMD EPYC).", "vibrations by B3LYP-D4 in C-PCM water, in PySCF, 5 runs (14 to 26 atoms): 105 to 908 s each on 16 vCPUs (AMD EPYC, Intel Xeon).", "search by a learned potential (OrbMol-v2) plus a model of solvation, 3 runs (12 to 15 atoms): 23 to 329 s each on 16 vCPUs (AMD EPYC).", "relaxation of the lowest candidates by B3LYP-D4 in C-PCM water, in PySCF, 5 runs (3 to 15 atoms): 17 to 139 s each on 4 vCPUs (AMD EPYC).", "vibrations by B3LYP-D4 in C-PCM water, in PySCF, 3 runs (3 to 12 atoms): 7 to 170 s each on 4 vCPUs (AMD EPYC).", "search by a learned potential (OrbMol-v2) plus a model of solvation, 2 runs (3 to 4 atoms): 10 to 60 s each on 4 vCPUs (AMD EPYC).", "def2-TZVPD single points in PySCF, in four functionals in SMD water, and in ωB97M-V also in C-PCM and a vacuum, 8 runs (3 to 26 atoms): 18 to 1,004 s each on 4 vCPUs (AMD EPYC, Intel Xeon)."]}